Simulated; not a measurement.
{"formula": "Ba2PtHfO6", "space_group": "Fm-3m", "property": "spin–orbit splittings at the band edges", "method": {"name": "r²SCAN with spin–orbit coupling", "program": "dft", "known_error": "In our tests on 11 semiconductors with no atom heavier than tellurium, r²SCAN's split-off energies were typically 5% under the measured ones (in Carrier and Wei, arXiv:cond-mat/0403409), while its gaps are usually too narrow, and its spin splittings have had only one test against measurement (Sakano et al., arXiv:1205.3005)."}, "notes": ["The bands, and so the gap, were made self-consistent with spin–orbit coupling, with no atom moved.", "The crystal has an inversion, which with time reversal keeps every level twofold, so no band's spins are split.", "The remaining notes are on the crystal's structure and ground state.", "In our tests on compounds of Rh, Ir, Pd, Pt or Au with oxygen or a halogen, the gap in r²SCAN was typically 30 to 50% narrower than HSE06's, which may itself be too wide.", "With spin–orbit coupling a gap in r²SCAN is usually too narrow, so it needn't be nearer the real one than the gap without."], "values": {"r²SCAN_gap_without_the_coupling_eV": 2.11, "r²SCAN_gap_with_the_coupling_eV": 2.01, "valence_top_at": "X", "conduction_bottom_at": "Γ", "valence_spin_splitting_meV": 0, "valence_spin_splitting_coefficient_α_eV_Å": 0, "conduction_spin_splitting_meV": 0, "conduction_spin_splitting_coefficient_α_eV_Å": 0}, "structure": {"cell": {"a": 8.187}, "sites": [["Ba", "8c", 0.25, 0.25, 0.25], ["Pt", "4a", 0, 0, 0], ["Hf", "4b", 0.5, 0.5, 0.5], ["O", "24e", 0.2474, 0, 0]], "relaxed_in": "r²SCAN", "starting_structure": "a calculated one from the Alexandria database"}, "ground_state": {"method": "r²SCAN", "program": "dft", "energy_above_hull_meV_per_atom": 0, "magnetic_order": "none"}, "notes_on_the_results": {"notes": ["Without the coupling, neither edge is a threefold level that lies clear of the other bands, so no split-off energy is given."]}, "run_times": {"this_property": ["r²SCAN+SOC single point with band energies (10 atoms, 4×4×4 k-mesh, with a search for the band edges over many further k-points): 10 s on 16 vCPUs (AMD EPYC)."]}}